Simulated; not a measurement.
{"series": "Be in conducting nitrides, on a metal's site", "what_changes": "the host", "about": "These values are gathered from the members' own records, and the series may have further members that aren't given here. A pair of members is compared in the methods that have both. The methods disagree on it if two put it in opposite orders, each by more than any stated margin, and it's otherwise too close to tell if one is within that margin. Signs are counted likewise. A percentage is null where the mean size is within the margin. Agreement between methods doesn't show that they're right.", "quantities": [{"quantity": "the solution energy from the guest's element, with the replaced atom going to its own pure element, in eV", "methods_and_checks": ["Calculated in the DFT code at 0 K, at r²SCAN's structures, which began from a learned potential's search. The other methods are single points. These solution energies haven't been checked against measurements."], "members": [{"member": "TiN (Ti site)", "r²SCAN": 2.64, "PBEsol": 2.78, "RPBE": 2.38, "optB86b-vdW": 2.66}, {"member": "Ti₂AlN (Al site)", "r²SCAN": 1.29, "PBEsol": 1.25, "RPBE": 1.19, "optB86b-vdW": 1.24}, {"member": "Ti₂AlN (Ti site)", "r²SCAN": 2.79, "PBEsol": 2.69, "RPBE": 2.53, "optB86b-vdW": 2.62}, {"member": "ordered TiAlN₂ (Al site)", "r²SCAN": 0.88, "PBEsol": 0.93, "RPBE": 0.73, "optB86b-vdW": 0.89}, {"member": "ordered TiAlN₂ (Ti site)", "r²SCAN": 2.03, "PBEsol": 2.2, "RPBE": 1.86, "optB86b-vdW": 2.07}, {"member": "ordered Ti₂CN (Ti site)", "r²SCAN": 3.71, "PBEsol": 3.79, "RPBE": 3.43, "optB86b-vdW": 3.66}, {"member": "V₂N (V site)", "r²SCAN": 1.9, "PBEsol": 1.84, "RPBE": 1.71, "optB86b-vdW": 1.79}, {"member": "hexagonal VN (V site)", "note": "Its own record lists a doubt.", "r²SCAN": 3.57, "PBEsol": 3.6, "RPBE": 3.24, "optB86b-vdW": 3.51}, {"member": "ZrN (Zr site)", "r²SCAN": 2.95, "PBEsol": 3.27, "RPBE": 2.74, "optB86b-vdW": 3.11}, {"member": "Nb₂N (Nb site)", "r²SCAN": 2.41, "PBEsol": 2.41, "RPBE": 2.19, "optB86b-vdW": 2.38}, {"member": "Nb₄N₃ (Nb site)", "r²SCAN": 1.65, "PBEsol": 1.79, "RPBE": 1.43, "optB86b-vdW": 1.68}, {"member": "hexagonal NbN (Nb site)", "r²SCAN": 3.64, "PBEsol": 3.42, "RPBE": 3.14, "optB86b-vdW": 3.41}, {"member": "orthorhombic MoN (Mo site)", "note": "Its own record lists a doubt.", "r²SCAN": 0.43, "PBEsol": 0.49, "RPBE": 0.24, "optB86b-vdW": 0.42}, {"member": "tetragonal Mo₂N (Mo site)", "note": "Its own record lists a doubt.", "r²SCAN": 0.11, "PBEsol": 0.24, "RPBE": 0.04, "optB86b-vdW": 0.18}, {"member": "HfN (Hf site)", "r²SCAN": 2.33, "PBEsol": 2.69, "RPBE": 2.12, "optB86b-vdW": 2.51}, {"member": "Ta₂N (Ta site)", "r²SCAN": 2.3, "PBEsol": 2.3, "RPBE": 2.06, "optB86b-vdW": 2.25}, {"member": "Ta₄N₅ (Ta site)", "r²SCAN": 1.17, "PBEsol": 1.78, "RPBE": 1.18, "optB86b-vdW": 1.51}, {"member": "Ta₅N₆ (Ta site)", "note": "Its own record lists a doubt.", "r²SCAN": -0.12, "PBEsol": 0.42, "RPBE": -0.1, "optB86b-vdW": 0.19}, {"member": "ordered Ta₄N₃ (Ta site)", "note": "Its own record lists a doubt.", "r²SCAN": 1.27, "PBEsol": 1.51, "RPBE": 1.08, "optB86b-vdW": 1.36}, {"member": "ordered TiTaN₂ (Ta site)", "r²SCAN": 0.22, "PBEsol": 1.05, "RPBE": 0.42, "optB86b-vdW": 0.76}, {"member": "ordered TiTaN₂ (Ti site)", "r²SCAN": 1.74, "PBEsol": 2.43, "RPBE": 1.83, "optB86b-vdW": 2.18}, {"member": "ε-TaN (Ta site)", "note": "Its own record lists a doubt.", "r²SCAN": 2.15, "PBEsol": 2.17, "RPBE": 1.79, "optB86b-vdW": 2.06}, {"member": "θ-TaN (Ta site)", "r²SCAN": 3.69, "PBEsol": 3.47, "RPBE": 3.13, "optB86b-vdW": 3.43}, {"member": "NbO-type WN (W site)", "r²SCAN": 2.03, "PBEsol": 2.11, "RPBE": 1.82, "optB86b-vdW": 1.96}, {"member": "tetragonal W₂N (W site)", "note": "Its own record lists a doubt.", "r²SCAN": -0.08, "PBEsol": -0.09, "RPBE": -0.25, "optB86b-vdW": -0.09}], "agreement": {"margin": 0.05, "all methods": {"on_each_member's_sign": {"agree": 23, "disagree": 1, "too_close_to_tell": 1}, "on_each_pair's_order": {"agree": 274, "disagree": 16, "too_close_to_tell": 10}}, "PBEsol against r²SCAN": {"on_each_member's_sign": {"agree": 24, "disagree": 1}, "on_each_pair's_order": {"agree": 275, "disagree": 14, "too_close_to_tell": 11}, "mean_difference": 0.154, "mean_absolute_difference_as_percent_of_the_mean_size": 10.9, "mean_absolute_difference_in_changes_between_members_as_percent_of_their_mean_size": 21.1}, "RPBE against r²SCAN": {"on_each_member's_sign": {"agree": 24, "disagree": 0, "too_close_to_tell": 1}, "on_each_pair's_order": {"agree": 283, "disagree": 6, "too_close_to_tell": 11}, "mean_difference": -0.191, "mean_absolute_difference_as_percent_of_the_mean_size": 11.5, "mean_absolute_difference_in_changes_between_members_as_percent_of_their_mean_size": 12.8}, "optB86b-vdW against r²SCAN": {"on_each_member's_sign": {"agree": 24, "disagree": 1}, "on_each_pair's_order": {"agree": 281, "disagree": 10, "too_close_to_tell": 9}, "mean_difference": 0.0416, "mean_absolute_difference_as_percent_of_the_mean_size": 7.3, "mean_absolute_difference_in_changes_between_members_as_percent_of_their_mean_size": 15.3}}}, {"quantity": "the migration barrier of the guest and a vacancy as a pair, along the easiest direction, in eV"}, {"quantity": "the activation energy at a fixed concentration of vacancies, in eV"}, {"quantity": "the binding energy of the lowest pair of the guest and a vacancy, positive where they attract, in eV"}]}